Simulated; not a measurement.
{"formula": "Ta5Mo4Rh", "space_group": "P4/mmm", "property": "optical response and colour of a metal", "method": {"name": "r²SCAN", "program": "dft", "known_error": "In our tests on 21 metals, its reflectance near 633 nm missed the measured one by 4 percentage points in the median, but by 19 to 28 in copper, TiN and AuAl₂, and in an earlier test by 38 in VN."}, "notes": ["The spectrum is that of independent particles, without local fields or spin–orbit coupling. The free electrons' damping isn't calculated, but taken as 0.1 eV. The transitions between bands are smeared by 0.1 eV, and their lifetimes, which would smooth peaks and dips, are left out.", "A reflectance is a flat surface's at normal incidence, and the colour is that of its mirror reflection in daylight. They and ε are means over polarisations. The film is free-standing and has that mean ε, and the sunlight is AM1.5G. The sphere is far smaller than the wavelength, and a value for a range is a mean over photon energy.", "The lowest plasmon is taken as the first energy at which ε₁ rises through zero with an ε₂ under 2, or under 5 if that zero is sharp. The strongest peak of energy loss can lie far higher. Over 8 eV ε₁ often grazes zero, so the plasmon can be many eV wide, and another zero could have counted. Its energy hasn't been tested against measurement."], "structure": {"cell": {"a": 3.219, "c": 15.942}, "sites": [["Ta", "1a", 0, 0, 0], ["Ta", "2g", 0, 0, 0.2019], ["Ta", "2g", 0, 0, 0.3993], ["Mo", "2h", 0.5, 0.5, 0.1005], ["Mo", "2h", 0.5, 0.5, 0.3038], ["Rh", "1d", 0.5, 0.5, 0.5]], "relaxed_in": "r²SCAN", "starting_structure": "a calculated one from the Alexandria database"}, "values": {"unscreened_plasma_energy_of_free_electrons_eV": 4.97, "least_unscreened_plasma_energy_over_polarisations_eV": 4.08, "polarisation_of_plasmon_and_onset": "across c", "lowest_plasmon_eV": 15.15, "interband_onset_eV": null, "reflectance_percent": {"450 nm": 51, "550 nm": 56, "633 nm": 61, "650 nm": 61}, "permittivity_at_633_nm": {"ε1": -4.8, "ε2": 25}, "interband_ε2": {"0.5 eV": 122, "0.75 eV": 69, "1 eV": 58, "1.25 eV": 38, "1.5 eV": 31, "2 eV": 24, "3 eV": 18, "5 eV": 17}, "plasmonic_quality_−ε1/ε2_at_633_nm": 0.2, "colour_CIELAB": {"L*": 80, "a*": 2, "b*": 5, "C*": 5}, "sunlight_absorbed_by_an_opaque_piece_percent": 35, "daylight_through_a_10_nm_film_percent": 20, "width_of_hyperbolic_range_eV": 0.0, "absorption_of_a_small_sphere_in_water_um2_per_um3": {"400 to 700 nm": 12, "700 to 1350 nm": 3.8}, "mean_interband_ε2_from_800_to_2500_nm": 58}, "ground_state": {"method": "r²SCAN", "program": "dft", "energy_above_hull_meV_per_atom": 31, "magnetic_order": "none"}, "notes_on_the_results": {"notes": ["The free electrons' plasma energy is 4.97 eV (5.4 across c and 4.1 along c). The plasmon is given for light polarised across c, where the crystal conducts best. That polarisation's ε₁ first rises through zero at 2.47 eV, but with an ε₂ of 20 that is too damped to count as a plasmon. The lowest zero that is sharp, or has little loss, is the plasmon at 15.15 eV.", "For light polarised across c, the ε₂ of the transitions between bands is already over 1 at 0.3 eV, the lowest energy that is looked at, so no onset is given. A clear window, in which it stays under 1 just above the plasmon, is looked for only where the plasmon lies under 5 eV.", "The absorption of a small sphere of it in water has no strong, clear peak between 0.5 and 5 eV, but rises to 32 μm² per μm³ by 5 eV. The sphere's plasmon needs ε₁ near −3.5 and a small ε₂.", "From 4.25 eV to 4.41 eV, ε₁ is negative for one polarisation and positive for another, and that is the widest of several such stretches. But to count as hyperbolic it has to be larger in size than ε₂ in both, and no such range is 0.05 eV wide. Within that stretch it comes nearest at 4.34 eV, where ε is −1.7 + 21i across c and 1.6 + 21i along c."]}, "run_times": {"this_property": ["r²SCAN single point with independent-particle optics (10 atoms, 392 k-points, 171 bands, k·p interpolation between the k-points): 2.4 min on 4 vCPUs (AMD EPYC)."]}}